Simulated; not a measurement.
{"formula": "YZr4O9", "space_group": "P1", "property": "relaxed structure and formation energy", "method": {"name": "r²SCAN", "program": "dft", "known_error": "On oxides and halides in our tests, it missed measured formation enthalpies by 0.07 eV per atom and volumes by 1% on average. Its competing phases and elements may have used one too. Put on one zero, their energies agreed within 0.13 meV per atom in nine of ten, but about one magnetic run in fifty ended in another state."}, "notes": ["A learned potential took the relaxation's first steps, and DFT finished it. No distortion of lower symmetry was looked for, except any that an order of spins or orbitals brings, so the crystal may be unstable against one.", "The hull is built from a list of measured and predicted phases of these elements, in the same method. Most of those were relaxed by a learned potential and then loosely by DFT, which in a few left the potential's cell as it was.", "In our tests the cohesive energies of 22 transition metals missed by 0.4 eV per atom on average, and a compound carries its elements' errors in proportion.", "A label such as Zr1 counts that element's sites, in the structure's order.", "The formation energy is relative to hcp Y (ferromagnetic in r²SCAN, unlike the real metal; the moments lower that metal by about 40 meV per Y atom), ω-Zr (lower in r²SCAN than its usual form) and O₂ molecules.", "Our list of phases has no other structure of this formula, so none was compared.", "r²SCAN can choose the wrong magnetic order, or give one to a crystal that really has none."], "caution": "Some of these results are doubtful; see the notes after them.", "structure": {"cell": {"a": 5.193, "b": 6.144, "c": 6.252, "alpha": 80.55, "beta": 69.04, "gamma": 67.4}, "sites": [["Y", "1a", 0, 0, 0], ["Zr", "1a", 0.2536, 0.4237, 0.2126], ["Zr", "1a", 0.3607, 0.8475, 0.4292], ["Zr", "1a", 0.6423, 0.2449, 0.5503], ["Zr", "1a", 0.7587, 0.6566, 0.7957], ["O", "1a", 0.0544, 0.1662, 0.2788], ["O", "1a", 0.2235, 0.4902, 0.548], ["O", "1a", 0.3895, 0.7348, 0.1248], ["O", "1a", 0.4248, 0.9717, 0.7242], ["O", "1a", 0.5731, 0.0855, 0.2925], ["O", "1a", 0.6477, 0.3435, 0.8847], ["O", "1a", 0.7289, 0.5792, 0.4826], ["O", "1a", 0.9488, 0.935, 0.6652], ["O", "1a", 0.9968, 0.6279, 0.0086]], "relaxed_in": "r²SCAN", "before_relaxation": {"source": "a calculated one from the Materials Project", "space_group": "P1", "cell": {"a": 5.254, "b": 6.168, "c": 6.358, "alpha": 80.72, "beta": 68.93, "gamma": 67.64}, "sites": [["Y", "1a", 0, 0, 0], ["Zr", "1a", 0.245, 0.4317, 0.2121], ["Zr", "1a", 0.3607, 0.8491, 0.4291], ["Zr", "1a", 0.6476, 0.2451, 0.5512], ["Zr", "1a", 0.7549, 0.6602, 0.7947], ["O", "1a", 0.0541, 0.1655, 0.2798], ["O", "1a", 0.2395, 0.4993, 0.5392], ["O", "1a", 0.3953, 0.7389, 0.1186], ["O", "1a", 0.4243, 0.9785, 0.7219], ["O", "1a", 0.5714, 0.097, 0.2899], ["O", "1a", 0.6473, 0.3448, 0.8808], ["O", "1a", 0.7418, 0.5824, 0.4771], ["O", "1a", 0.9491, 0.9379, 0.6683], ["O", "1a", 0.9956, 0.6274, 0.0076]]}}, "values": {"formation_energy_eV_per_atom": -3.641, "energy_above_hull_meV_per_atom": 83, "cohesive_energy_eV_per_atom": 7.39, "band_gap_eV": 0.37, "gap_is_direct": false, "least_direct_gap_eV": 0.49, "density_g_per_cm3": 5.77, "volume_Å3_per_atom": 12.28, "magnetic_order": "ferromagnetic", "kind_of_order_is_decided_in_this_method": false, "net_moment_μB_per_formula_unit": 1.0, "dimensions_of_bonding": 3, "is_polar": true, "nearest_neighbours_Å": {"Zr–O": 2.04, "Y–O": 2.23}, "neighbours": {"Y": "7 O at 2.23 to 2.41 Å", "Zr1 and Zr3": "7 O at 2.09 to 2.53 Å", "Zr2 and Zr4": "7 O at 2.04 to 2.48 Å", "O1, O3 and O5": "3 Zr at 2.06 to 2.31 Å and 1 Y at 2.25 to 2.35 Å", "O2": "4 Zr at 2.12 to 2.48 Å", "O4 and O6": "3 Zr at 2.15 to 2.29 Å and 1 Y at 2.23 to 2.41 Å", "O7": "4 Zr (3 at 2.08 to 2.21 and 1 at 2.53 Å)", "O8": "3 Zr (1 at 2.04, 1 at 2.17 and 1 at 2.20 Å) and 1 Y at 2.32 Å", "O9": "2 Zr at 2.07 and 2.09 Å and 1 Y at 2.28 Å"}, "shortest_distances_of_other_pairs_Å": {"Zr–Zr": 3.21, "Y–Zr": 3.42}, "lowest_mixture_of_other_formulas": [{"formula": "Y2Zr4O11", "space_group": "Cm", "share_of_atoms": 0.607, "formation_energy_eV_per_atom": -3.811, "structure_is_from": "our own calculations"}, {"formula": "ZrO2", "space_group": "P2_1/c", "share_of_atoms": 0.321, "formation_energy_eV_per_atom": -3.742, "structure_is_from": "the Materials Project"}, {"formula": "ZrO", "space_group": "P-62m", "share_of_atoms": 0.071, "formation_energy_eV_per_atom": -2.905, "structure_is_by_analogy": true}], "energy_above_that_mixture_meV_per_atom": 83}, "notes_on_the_results": {"notes": ["Through its 7 O, Y shares edges with 8 Zr, and corners with 4 Zr. Through their 7 O, Zr1 and Zr4 each share edges with 2 Y and 6 Zr, and corners with 1 Y and 3 Zr. Through their 7 O, Zr2 and Zr3 each share edges with 2 Y and 7 Zr, and corners with 1 Y and 2 Zr.", "The magnetic order is undecided, since the lowest states are too close to rank with confidence.", "The gap depends on the order: in r²SCAN and on the same k-points, another state, with opposed spins and no net moment, has a gap that is 0.12 eV wider.", "The band gap is indirect, from the zone-boundary point k = (0, 0, 0.5) to the zone-boundary point k = (0.5, 0, 0.5). Both edges of the gap belong to the majority spin. The least direct gap within one spin lies at the zone-boundary point k = (0.5, 0, 0.5). Here k is in the reciprocal axes of the conventional cell.", "In r²SCAN, a gap as narrow as this crystal's is often half the real one, or less."]}, "run_times": {"relaxation_and_ground_state": ["The learned potential PET-MAD, first guess at the structure, which DFT may not use (14 atoms): 14 s on 4 vCPUs (AMD EPYC).", "r²SCAN single point, 2 runs (14 atoms): 22 s (120 k-points, light settings) and 36 s (75 k-points, spin-polarised) on 4 vCPUs.", "r²SCAN single point, 2 runs (14 atoms, spin-polarised): 4 s (252 k-points) and 4 s (256 k-points) on one H100 GPU.", "r²SCAN single point, 24 runs: from 7 s (14 atoms, 108 k-points, spin-polarised, light settings) to 37 s (28 atoms, 126 k-points, spin-polarised) on 16 vCPUs (AMD EPYC), summing to 8.5 min.", "r²SCAN relaxation, 3 runs (14 atoms): from 18 s (120 k-points, 11 steps) to 4.7 min (252 k-points, spin-polarised, 11 steps) on 16 vCPUs, summing to 5.3 min.", "r²SCAN single point with band energies, 2 runs (14 atoms, 252 k-points, spin-polarised): 4 s (bands at 30 k-points) and 5 s (bands at 388 k-points) on one H100 GPU.", "r²SCAN single point with band energies (14 atoms, 252 k-points, bands at 30 k-points, spin-polarised): 28 s on 16 vCPUs (Intel Xeon).", "Together these used 3.9 vCPU-hours and 16 s of an H100."]}}